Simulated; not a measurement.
{"formula": "CuTeSeCl", "space_group": "P2_1/c", "property": "relaxed structure and formation energy", "method": {"name": "r²SCAN+rVV10", "program": "dft", "known_error": "On layered crystals in our tests, it missed measured formation enthalpies by 0.08 eV per atom and volumes by 1.9% on average. Its competing phases and elements may have used any of our builds. Put on one zero, their energies agreed within 0.13 meV per atom in nine of ten, but about one magnetic run in fifty ended in another state."}, "notes": ["A learned potential took the relaxation's first steps, and DFT finished it. No distortion of lower symmetry was looked for, except any that an order of spins or orbitals brings, so the crystal may be unstable against one.", "The values with spin–orbit coupling rest on a further run, with no atom moved. All the others leave it out.", "The hull is built from a list of measured and predicted phases of these elements, in the same method. Most of those were relaxed by a learned potential and then loosely by DFT, which in a few left the potential's cell as it was.", "In our tests the cohesive energies of 22 transition metals missed by 0.4 eV per atom on average, and a compound carries its elements' errors in proportion.", "Our list of phases has no other structure of this formula, so none was compared.", "r²SCAN binds monovalent Cu in halides too weakly against divalent Cu and the metal, by 0.3 to 0.5 eV for each Cu atom in our tests against measurement. So it makes the real CuCl, CuBr and CuI unstable, and halides with less Cu too stable.", "r²SCAN+rVV10 puts Cu's and Ag's filled d levels too high, so such a compound's gap is typically 0.6 to 1.1 eV too narrow, and can close."], "values": {"formation_energy_eV_per_atom": -0.399, "energy_above_hull_meV_per_atom": 0, "cohesive_energy_eV_per_atom": 3.06, "band_gap_eV": 0.97, "gap_is_direct": false, "least_direct_gap_eV": 1.04, "density_g_per_cm3": 5.08, "volume_Å3_per_atom": 24.96, "magnetic_order": "none", "formation_energy_with_spin_orbit_eV_per_atom": -0.398, "band_gap_with_spin_orbit_eV": 0.93, "least_direct_gap_with_spin_orbit_eV": 1.01, "dimensions_of_bonding": 2, "is_polar": false, "nearest_neighbours_Å": {"Cu–Cl": 2.31, "Cu–Se": 2.39, "Cu–Te": 2.5}, "neighbours": {"Cu": "2 Cl at 2.31 and 2.34 Å, 1 Se at 2.39 Å and 1 Te at 2.50 Å [CuCl₂SeTe tetrahedron, angles 102 to 117°]", "Te": "1 Cu at 2.50 Å and 2 Se at 2.54 and 2.65 Å", "Se": "1 Cu at 2.39 Å and 2 Te at 2.54 and 2.65 Å", "Cl": "2 Cu at 2.31 and 2.34 Å (108° apart)"}, "shortest_distances_of_other_pairs_Å": {"Cu–Cu": 3.75}, "lowest_mixture_of_other_formulas": [{"formula": "CuSe2Cl", "space_group": "P2_1/c", "share_of_atoms": 0.5, "formation_energy_eV_per_atom": -0.38, "structure_is_from": "the Materials Project"}, {"formula": "CuTe2Cl", "space_group": "P2_1/c", "share_of_atoms": 0.5, "formation_energy_eV_per_atom": -0.372, "structure_is_from": "the Materials Project"}], "energy_above_that_mixture_meV_per_atom": -23}, "structure": {"cell": {"a": 7.953, "b": 4.825, "c": 11.711, "beta": 117.33}, "sites": [["Cu", "4e", 0.1786, 0.146, 0.2472], ["Te", "4e", 0.2751, -0.005, 0.6354], ["Se", "4e", 0.4192, 0.695, 0.8485], ["Cl", "4e", 0.0845, 0.1259, 0.8815]], "relaxed_in": "r²SCAN+rVV10", "before_relaxation": {"source": "a calculated one from the Open Quantum Materials Database", "space_group": "P2_1/c", "cell": {"a": 8.027, "b": 4.949, "c": 12.029, "beta": 116.79}, "sites": [["Cu", "4e", 0.1783, 0.1346, 0.2484], ["Te", "4e", 0.2771, 0.0097, 0.639], ["Se", "4e", 0.4177, 0.7015, 0.8449], ["Cl", "4e", 0.0788, 0.1437, 0.8786]]}}, "notes_on_the_results": {"notes": ["Through its 1 Se and 2 Cl, Cu shares corners with 2 Cu (Cu–Cl–Cu 108°). That count leaves out Te.", "The strongest bonds, judged by their lengths, form layers, and the shortest contact between those is Te–Cl at 3.22 Å.", "The formation energy is relative to fcc Cu, trigonal Te, trigonal Se and Cl₂ molecules.", "No moments survive from a start with parallel spins.", "The band gap is indirect, from the zone-boundary point k = (0.5, 0, 0) to Γ. The least direct gap lies at a point near k = (0.43, 0, −0.45). Here k is in the reciprocal axes of the conventional cell."]}, "run_times": {"relaxation_and_ground_state": ["r²SCAN+rVV10 single point, 2 runs (16 atoms): 16 s (36 k-points) and 35 s (24 k-points, spin-polarised) on 4 vCPUs.", "r²SCAN+rVV10 relaxation (16 atoms, 24 k-points, 12 steps): 31 s on 4 vCPUs (AMD EPYC 9R45).", "r²SCAN+rVV10 relaxation (16 atoms, 96 k-points, 2 steps): 3 s on one H100 GPU.", "r²SCAN+rVV10 single point with band energies, 3 runs (16 atoms, 60 k-points): from 9 s (bands at 34 k-points) to 17 s (bands at 111 k-points) on 16 vCPUs, summing to 40 s.", "r²SCAN+rVV10+SOC single point with band energies (16 atoms, 36 k-points, bands at 15 k-points): 21 s on 16 vCPUs (AMD EPYC).", "Together these used 22 vCPU-minutes and 3 s of an H100."]}}